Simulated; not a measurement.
{"formula": "Sc4MgPd5", "space_group": "P4/mmm", "property": "optical response and colour of a metal", "method": {"name": "r²SCAN", "program": "dft", "known_error": "In our tests on 21 metals, its reflectance near 633 nm missed the measured one by 4 percentage points in the median, but by 19 to 28 in copper, TiN and AuAl₂, and in an earlier test by 38 in VN."}, "notes": ["The spectrum is that of independent particles, without local fields or spin–orbit coupling. The free electrons' damping isn't calculated, but taken as 0.1 eV. The transitions between bands are smeared by 0.1 eV, and their lifetimes, which would smooth peaks and dips, are left out.", "A reflectance is a flat surface's at normal incidence, and the colour is that of its mirror reflection in daylight. They and ε are means over polarisations. The film is free-standing and has that mean ε, and the sunlight is AM1.5G. The sphere is far smaller than the wavelength, and a value for a range is a mean over photon energy. The dip is the lowest clear local minimum from 390 to 750 nm, and its place is only rough.", "The lowest plasmon is taken as the first energy at which ε₁ rises through zero with an ε₂ under 2, or under 5 if that zero is sharp. The strongest peak of energy loss can lie far higher. Over 8 eV ε₁ often grazes zero, so the plasmon can be many eV wide, and another zero could have counted. Its energy hasn't been tested against measurement."], "values": {"unscreened_plasma_energy_of_free_electrons_eV": 5.71, "least_unscreened_plasma_energy_over_polarisations_eV": 5.19, "polarisation_of_plasmon_and_onset": "across c", "lowest_plasmon_eV": 10.77, "interband_onset_eV": null, "reflectance_percent": {"450 nm": 27, "550 nm": 46, "633 nm": 64, "650 nm": 66}, "permittivity_at_633_nm": {"ε1": -6.5, "ε2": 6.4}, "dip_in_reflectance": {"wavelength_nm": 420, "reflectance_percent": 24}, "interband_ε2": {"0.5 eV": 52, "0.75 eV": 24, "1 eV": 18, "1.25 eV": 11, "1.5 eV": 8.6, "2 eV": 5.8, "3 eV": 5.1, "5 eV": 13}, "plasmonic_quality_−ε1/ε2_at_633_nm": 1.0, "colour_CIELAB": {"L*": 75, "a*": 3, "b*": 24, "C*": 24}, "sunlight_absorbed_by_an_opaque_piece_percent": 35, "daylight_through_a_10_nm_film_percent": 53, "width_of_hyperbolic_range_eV": 0.0, "absorption_of_a_small_sphere_in_water_um2_per_um3": {"400 to 700 nm": 32, "700 to 1350 nm": 5.6}, "mean_interband_ε2_from_800_to_2500_nm": 19}, "structure": {"cell": {"a": 3.279, "c": 16.243}, "sites": [["Sc", "2g", 0, 0, 0.1939], ["Sc", "2g", 0, 0, 0.3978], ["Mg", "1a", 0, 0, 0], ["Pd", "1d", 0.5, 0.5, 0.5], ["Pd", "2h", 0.5, 0.5, 0.0962], ["Pd", "2h", 0.5, 0.5, 0.2954]], "relaxed_in": "r²SCAN", "starting_structure": "a calculated one from the Alexandria database"}, "ground_state": {"method": "r²SCAN", "program": "dft", "energy_above_hull_meV_per_atom": 0, "magnetic_order": "none"}, "notes_on_the_results": {"notes": ["The free electrons' plasma energy is 5.71 eV (6.0 across c and 5.2 along c). The plasmon is given for light polarised across c, where the crystal conducts best. That polarisation's ε₁ first rises through zero at 2.63 eV, but with an ε₂ of 5.2 that is too damped to count as a plasmon. The lowest zero that is sharp, or has little loss, is the plasmon at 10.77 eV.", "Up to 8 eV, the mean ε₂ of the transitions between bands has a local peak of 15 at 4.7 eV. For light polarised across c, the ε₂ of the transitions between bands is already over 1 at 0.3 eV, the lowest energy that is looked at, so no onset is given. A clear window, in which it stays under 1 just above the plasmon, is looked for only where the plasmon lies under 5 eV.", "At 633 nm, depending on the polarisation, it reflects 61% across c and 68% along c, a contrast of 7 points.", "Between 0.5 and 5 eV, a small sphere of it in water absorbs with its most prominent peak at 2.55 eV, where its cross-section for each volume is 44 μm² per μm³ and ε is −1.9 + 4.7i for the polarisation that absorbs most. The sphere's plasmon needs ε₁ near −3.5 and a small ε₂.", "From 4.72 eV to 4.83 eV, ε₁ is negative for one polarisation and positive for another, and that is the widest of several such stretches. But to count as hyperbolic it has to be larger in size than ε₂ in both, and no such range is 0.05 eV wide. Within that stretch it comes nearest at 4.75 eV, where ε is −0.67 + 15i across c and 0.67 + 13i along c."]}, "run_times": {"this_property": ["r²SCAN single point with independent-particle optics (10 atoms, 507 k-points, 173 bands, k·p interpolation between the k-points): 2.2 min on 4 vCPUs (AMD EPYC)."]}}